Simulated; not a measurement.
{"material": "amorphous Si₂₆As₂₁Se₅₃", "family": "selector and phase-change alloys", "design": {"base": "Se", "second": "Si", "second_percent": 26, "third": "As", "third_percent": 21, "fourth": null, "fourth_percent": 0}, "nominal_atomic_percent": {"As": 21.0, "Se": 53.0, "Si": 26.0}, "method": "One cell of this glass, which learned potentials quenched from the melt and DFT then relaxed. One cell's values scatter about the glass's. The melts were cooled under a load, which was chosen to bring six trial glasses near their measured densities. So fast a quench leaves more disorder than a real glass has, and the composition may really crystallise or unmix. VASP then calculated the cells in r²SCAN+rVV10 at one k-point, without spin. A cell counts as relaxed if no force is over 0.15 eV/Å. A learned potential proposes how the ions follow a strain or a field, and directions in which it slides are pinned. That can leave one cell's modulus a fifth too high. The moduli are Voigt's averages, an upper bound. Neighbours are counted within 0.4 Å of the sum of their covalent radii but not across four-membered rings, and their means are over the atoms. The mean bond length averages each kind of bond's median. The formation energy is from the elements' crystals and molecules, whose runs had their own cutoff and k-meshes, with no correction. The electrons' responses are plain r²SCAN's. The spectrum is of independent electrons on a finer mesh, with the empty bands raised by HSE06's shift. Tauc's line is fitted where α is 100,000 to 400,000 per cm. The index is at 1550 nm, from that spectrum alone. The index leaves out the defects' absorption, below the Tauc gap or under 0.25 eV in r²SCAN. A nearly gapless cell's index can be a fifth from the others'.", "check_against_measurements": {"summary": "Against measurements on chalcogenide films and glasses, this method's mean error, and its root-mean-square error in a change, were: density 3% low and 4% (32 cases, and 1 with no value); Young's modulus 14% low and 20% (32 cases); index 7% high and 11% (18 cases); dielectric constant κ 4% high and 24% (8 cases, and 2 with no value); Tauc gap 22% low and 29% (27 cases). Over amorphous materials of all sorts, they were 1% high and 2% for 50 bond lengths, and 1% high and 13% for 53 coordination numbers. Between like materials the Tauc gap did no better than predicting no change. There were too few cases to judge dielectric constant κ. No formation energy or thermal conductivity was compared.", "properties": {"density": {"bar": "met", "least_change_taken_as_resolved": "10%"}, "Young's modulus": {"bar": "missed, with an error in a change of 20%, against a bar of 13% and 44% for predicting no change", "least_change_taken_as_resolved": "22%"}, "refractive index": {"bar": "missed, with an error in a change of 11%, against a bar of 3.5% and 22% for predicting no change", "least_change_taken_as_resolved": "13%"}, "mean bond length": {"bar": "missed, with an error in a change of 2.7% among films, against a bar of 2% and 22% for predicting no change", "least_change_taken_as_resolved": "4%"}, "mean coordination number": {"bar": "missed, with an error in a change of 13% (15% among films), against a bar of 10% and 69% for predicting no change", "least_change_taken_as_resolved": "17%"}}, "failed": {"Tauc gap, between like materials": "an error in a change of 29%, against a bar of 9% and 24% for predicting no change"}}, "atoms_in_the_cell": {"As": 20, "Se": 51, "Si": 25}, "density_g_per_cm3": 3.341, "youngs_modulus_gpa": 11.528, "mean_coordination": 2.729, "mean_bond_length_angstrom": 2.338, "formation_energy_ev_per_atom": -0.263, "static_dielectric_constant": 6.448, "refractive_index": 2.278, "tauc_gap_ev": 2.242, "bulk_modulus_gpa": 8.934, "shear_modulus_gpa": 4.486, "electronic_dielectric_constant": 4.95, "hse06_gap_between_levels_at_gamma_ev": 1.43, "failures": [], "structure_from_the_learned_potential": {"cubic_cell_side_angstrom": 14.413, "positions_angstrom": {"As": [[13.594, 14.295, 13.735], [5.513, 4.359, 3.58], [2.594, 10.015, 0.092], [13.573, 1.545, 2.357], [0.925, 3.295, 14.14], [14.346, 9.479, 8.025], [7.191, 2.902, 4.695], [0.654, 14.249, 1.336], [8.298, 4.484, 12.89], [2.142, 12.382, 9.481], [12.026, 1.471, 0.386], [8.0, 5.563, 0.688], [0.224, 1.638, 12.378], [9.853, 4.207, 1.714], [8.431, 2.304, 2.576], [6.705, 3.696, 1.562], [14.199, 11.599, 9.242], [4.768, 8.676, 0.364], [4.264, 1.083, 1.47], [13.707, 13.096, 7.326]], "Se": [[5.106, 8.999, 3.009], [6.848, 3.536, 8.581], [1.466, 9.831, 2.177], [3.53, 12.264, 0.26], [6.275, 11.205, 12.859], [7.428, 8.19, 12.141], [13.447, 9.406, 12.616], [9.439, 6.136, 9.654], [10.607, 7.316, 13.212], [3.361, 1.583, 5.114], [0.993, 3.476, 9.47], [2.41, 0.642, 12.494], [2.353, 5.082, 6.386], [12.169, 5.629, 4.388], [3.421, 10.953, 8.033], [5.552, 6.962, 9.127], [1.261, 7.199, 10.428], [2.458, 8.762, 5.459], [7.993, 11.634, 9.649], [2.428, 11.061, 11.476], [4.097, 6.443, 1.097], [6.999, 12.231, 2.019], [12.662, 0.019, 3.984], [7.696, 6.474, 6.414], [9.67, 7.747, 3.204], [4.934, 13.741, 10.972], [12.93, 5.477, 11.672], [10.497, 11.314, 3.012], [10.092, 11.071, 12.952], [10.882, 9.535, 9.912], [0.849, 7.071, 14.256], [6.059, 4.664, 12.012], [13.289, 5.774, 7.885], [0.837, 12.319, 5.622], [10.273, 2.514, 10.22], [3.888, 7.808, 12.258], [10.806, 8.452, 6.7], [10.196, 3.505, 6.728], [11.309, 13.359, 10.241], [14.244, 2.638, 5.929], [9.117, 14.122, 4.555], [13.205, 9.235, 4.31], [1.905, 3.93, 2.912], [8.358, 0.363, 8.241], [5.308, 2.668, 14.393], [8.306, 0.016, 12.135], [11.697, 11.974, 6.664], [3.854, 12.107, 4.134], [7.348, 10.856, 5.275], [2.589, 4.224, 12.599], [10.397, 14.213, 0.925]], "Si": [[3.832, 2.703, 3.174], [11.225, 9.259, 12.151], [10.793, 13.596, 3.067], [0.477, 4.254, 7.391], [9.98, 5.512, 3.678], [8.902, 2.581, 8.371], [7.423, 5.744, 8.563], [3.109, 9.992, 3.698], [8.94, 6.526, 11.873], [1.84, 3.282, 5.098], [6.964, 12.756, 11.346], [2.159, 1.306, 0.272], [11.481, 7.795, 4.625], [12.584, 9.888, 6.439], [8.506, 12.093, 3.757], [9.521, 0.363, 10.212], [5.839, 11.14, 3.599], [4.201, 12.132, 12.454], [2.84, 6.206, 13.63], [1.624, 10.482, 6.745], [10.04, 11.502, 10.696], [8.649, 4.621, 5.434], [14.333, 5.434, 9.886], [14.254, 7.282, 12.201], [5.806, 6.835, 11.386]]}}, "structure_relaxed_by_dft": {"cubic_cell_side_angstrom": 14.573, "positions_angstrom": {"As": [[14.013, 14.558, 13.993], [5.341, 4.16, 4.445], [2.686, 10.26, 0.064], [13.735, 1.847, 2.362], [1.105, 3.457, 14.379], [14.424, 9.59, 7.978], [7.226, 2.727, 5.098], [0.79, 0.126, 1.507], [8.676, 4.476, 13.222], [1.99, 12.529, 9.466], [12.395, 1.691, 0.237], [9.016, 5.576, 0.705], [0.489, 1.747, 12.627], [9.998, 3.757, 2.032], [7.874, 2.575, 2.667], [6.537, 4.581, 2.242], [14.199, 11.766, 9.058], [4.816, 8.775, 0.273], [4.579, 1.386, 1.564], [13.828, 13.182, 7.035]], "Se": [[5.27, 8.949, 3.04], [6.887, 3.577, 8.84], [1.678, 10.087, 2.21], [3.516, 12.562, 0.079], [6.01, 11.097, 12.657], [7.557, 8.183, 12.419], [13.506, 9.663, 12.696], [9.529, 6.195, 9.857], [10.806, 7.461, 13.292], [3.049, 1.194, 5.218], [0.97, 3.667, 9.713], [2.725, 0.87, 12.843], [2.494, 4.821, 6.568], [12.227, 5.499, 4.663], [3.292, 11.102, 8.046], [5.681, 7.011, 9.374], [1.296, 7.511, 10.504], [2.485, 8.832, 5.425], [7.981, 11.615, 9.597], [2.143, 11.305, 11.544], [4.009, 6.653, 1.112], [7.19, 12.012, 1.738], [12.652, 0.338, 3.876], [7.877, 6.427, 6.62], [9.678, 7.501, 3.391], [4.865, 13.776, 10.846], [13.087, 5.804, 11.702], [10.864, 11.656, 2.543], [10.082, 11.169, 12.919], [11.009, 9.645, 9.905], [0.864, 7.383, 14.31], [6.196, 4.713, 12.331], [13.598, 5.956, 7.918], [0.789, 12.267, 5.394], [10.197, 2.359, 10.49], [4.0, 7.96, 12.424], [10.889, 8.49, 6.805], [10.291, 3.474, 7.051], [11.255, 13.433, 10.177], [14.306, 2.652, 6.17], [9.149, 14.228, 4.176], [13.214, 9.102, 4.294], [1.997, 3.81, 3.111], [8.267, 0.352, 8.352], [5.1, 3.54, 0.611], [8.218, 14.262, 12.209], [11.807, 12.021, 6.459], [4.283, 12.085, 4.23], [7.877, 10.808, 4.988], [2.669, 4.41, 12.752], [10.522, 0.302, 0.706]], "Si": [[3.898, 2.529, 3.529], [11.295, 9.377, 12.162], [10.928, 13.963, 2.753], [0.523, 4.279, 7.562], [10.069, 5.259, 3.869], [8.897, 2.547, 8.598], [7.526, 5.772, 8.793], [3.352, 10.059, 3.732], [9.067, 6.515, 12.106], [1.779, 3.083, 5.272], [6.849, 12.691, 11.266], [2.419, 1.542, 0.468], [11.505, 7.662, 4.761], [12.648, 9.895, 6.383], [8.81, 12.133, 3.373], [9.436, 0.226, 10.313], [6.174, 11.033, 3.497], [4.042, 12.281, 12.402], [2.834, 6.414, 13.748], [1.571, 10.533, 6.676], [10.033, 11.558, 10.664], [8.724, 4.486, 5.686], [14.558, 5.702, 9.978], [14.414, 7.591, 12.265], [5.949, 6.802, 11.647]]}}, "run_times": ["melt and quench on a learned NEP in LAMMPS, and an anneal on PET-MAD-S 1.6, 6 runs (96 to 104 atoms): 1,227 to 1,507 s each on 4 vCPUs (AMD EPYC).", "r²SCAN+rVV10 relaxation in VASP, 6 runs (96 to 104 atoms): 753 to 5,058 s each on 16 vCPUs (AMD EPYC, Intel Xeon).", "r²SCAN response to a field in VASP, 4 runs (96 to 104 atoms): 2,125 to 3,595 s each on 16 vCPUs (AMD EPYC, Intel Xeon).", "r²SCAN+rVV10 force constants in VASP, 4 runs (96 to 104 atoms): 484 to 953 s each on 16 vCPUs (AMD EPYC).", "r²SCAN+rVV10 elastic constants in VASP, 5 runs (96 to 104 atoms): 740 to 1,701 s each on 16 vCPUs (AMD EPYC).", "HSE06 levels in VASP, 4 runs (96 to 104 atoms): 147 to 1,321 s each on 16 vCPUs (AMD EPYC, Intel Xeon).", "r²SCAN optical spectrum in VASP, 4 runs (96 to 104 atoms): 555 to 861 s each on 16 vCPUs (AMD EPYC).", "r²SCAN+rVV10 elastic constants in VASP, with no result: 1,174 s on 16 vCPUs (AMD EPYC)."]}